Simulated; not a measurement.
{"formula": "Fe2Co5Pt5", "space_group": "C2/m", "property": "orbital make-up of the electronic states", "method": {"name": "r²SCAN, with Löwdin's projections of the states", "program": "our DFT code", "known_error": "In our tests on 61 crystals, our DFT code and VASP agreed within 0.05 eV on a centre and 1 point on a share nine times in ten, but another choice of orbitals often changes a share by 10 to 60% of itself, and typically moves a centre by 0.1 eV, or by 0.3 for an early metal's d and 0.7 for a metal's p."}, "notes": ["Our DFT code projects the states on free atoms' orbitals, made orthogonal by Löwdin's method, and our own script averages over energy, so counts and shares are approximate.", "A shell's centre is the mean energy of the middle 80% of its filled states, over all its element's atoms, and its marks are the means around their 10% and 90% points. Its count includes its share of the bonds, so a formally empty shell has one too.", "Energies are from the Fermi level, and states are counted down to −12 eV. A shell may have gaps between its marks, so its centre is a mean and needn't be a level. Weight in a distant band can pull a mark far out, and the centre too.", "Densities of states are of both spins, and are converged to about 5%, except beside narrow peaks and in dips. Those at the Fermi level are averaged over about 0.1 eV, so beside a steep edge they take in its tail.", "The rest of the states lies in shells that aren't named, such as most elements' outer s, or in no orbital, as between the atoms. Most metals' empty p shells aren't projected on, so their neighbours' counts and shares take in part of that weight.", "These states are calculated without spin–orbit coupling, which would split Pt 5d.", "The remaining notes are on the crystal's structure and ground state.", "r²SCAN puts the magnetic metals Cr, Fe and Co too low in energy beside many of their compounds, so one that has been made can seem unstable, most of all where that element is among its competing phases.", "r²SCAN can give a metal moments that are too large, or that the real one lacks, and can choose the wrong order."], "structure": {"cell": {"a": 13.315, "b": 2.747, "c": 9.444, "beta": 113.82}, "sites": [["Fe", "4i", 0.0521, 0, 0.7552], ["Co", "2a", 0, 0, 0], ["Co", "4i", 0.1793, 0, 0.5205], ["Co", "4i", 0.2963, 0, 0.2545], ["Pt", "2d", 0, 0.5, 0.5], ["Pt", "4i", 0.3373, 0, -0.0036], ["Pt", "4i", 0.3791, 0, 0.737]], "relaxed_in": "r²SCAN", "starting_structure": "a calculated one from the Alexandria database"}, "values": {"filled_shells": {"Fe 3d": {"electrons_per_atom": 6.5, "centre_eV": -3.63, "lower_mark_eV": -5.8, "upper_mark_eV": -1.2}, "Co 3d": {"electrons_per_atom": 7.7, "centre_eV": -2.81, "lower_mark_eV": -5.1, "upper_mark_eV": -0.8}, "Pt 5d": {"electrons_per_atom": 9.0, "centre_eV": -3.87, "lower_mark_eV": -6.2, "upper_mark_eV": -1.3}}, "states_at_the_fermi_level_per_eV_per_atom": 0.65, "mean_states_per_eV_per_atom_in_ranges_from_the_fermi_level": {"−1.5 to 0 eV": 0.97, "−0.3 to 0 eV": 0.69, "0 to 0.3 eV": 0.65, "0 to 1.5 eV": 0.99}, "shares_at_the_fermi_level_percent": {"Co 3d": 51, "Pt 5d": 20, "Fe 3d": 13, "the rest": 15}, "states_at_the_fermi_level_per_eV_per_atom_of_its_element": {"Fe 3d": 0.5, "Co 3d": 0.79, "Pt 5d": 0.31}}, "ground_state": {"method": "r²SCAN", "program": "our DFT code", "energy_above_hull_meV_per_atom": 80, "magnetic_order": "ferromagnetic"}, "notes_on_the_results": {"notes": ["Within 1.5 eV of the Fermi level the density of states, per eV and atom and averaged over about 0.1 eV, is highest (1.57) at the lower end of that range. Within 1.5 eV of the Fermi level it is lowest (0.63) at +0.10 eV."]}, "run_times": {"this_property": ["Our DFT code, r²SCAN single point with density of states (12 atoms, 13×13×13 k-mesh, 25×25×25 k-mesh for the density of states, spin-polarised): 14 min on 16 vCPUs (AMD EPYC)."]}}